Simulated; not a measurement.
{"material": "amorphous Ti₀.₉Lu₀.₁O₁.₉₅ on monolayer MoSe₂", "family": "amorphous insulators on monolayer channels", "design": {"channel": "MoSe2", "host": "Ti", "guest": "Lu", "share": 0.1, "nitrogen": 0}, "what": "one cell of amorphous Ti₀.₉Lu₀.₁O₁.₉₅", "formula": "Lu4Ti32O70", "method": "Quenched from the melt with the learned potential PET-MAD, which also gave the vibrations, and relaxed with its cell in r²SCAN (our DFT code). The gap with vibrations is from one snapshot, so its difference from the gap at rest is noisy. A gap is at Γ. It passes over one filled level for every 20 anions, and up to as many empty ones that are spread over fewer than ten atoms. Our DFT code is version 0.2.0, and VASP is version 6.6.1, in our patched build r10. PET-MAD gives forces in two ways, as the gradient of its energy and by a quicker direct prediction, which needn't agree with it. This cell was quenched with the gradient, and the glasses in the method's own check against measurements with the direct forces. The optical permittivity is from r²SCAN in VASP.", "check_against_measurements": {"summary": "This method failed its check, against 20 barriers for holes by photoemission on MoS₂ and WS₂ of one or more layers. A change of insulator was 1.31 eV off (root mean square), where 0.5 was allowed and predicting no change gives 1.28. The values were 1.0 eV off, and the worst, one each of TiO₂ and ZnO, 2.5 eV. Three changes of channel on silica were 0.95 eV off, against 0.57. Six conduction edges by internal photoemission were from 0.4 eV too low to 1.4 eV too high. These figures are from before hydrogen was tethered to the anions in the melt. The channel's gap, which the barrier for electrons subtracts, is unchecked, as are the density, the permittivity and the bonds.", "properties": {}}, "caveats": ["By our own rule, a cell is partly crystallised if its cations' strongest Bragg peak is over half a perfect crystal's. Glassy ones have 0.15 to 0.4 of it, and some lie between.", "The hybrid's gaps of these glasses can miss those of real films by about 2 eV either way. Silica's is 9.9 eV against a measured 8.9 (Afanas'ev and Stesmans, 2000)."], "quench_ps": 14.4, "partly_crystallised": false, "density_g_cm3": 3.659, "optical_permittivity_zz": 4.267, "gap_ev": {"r2scan": 3.359, "hse06": 4.58, "dielectric_dependent_pbe0": 5.198, "dielectric_dependent_pbe0_with_vibrations": 5.02}, "cations": {"Lu": {"anions_around": 6.75, "median_bond_angstrom": 2.227}, "Ti": {"anions_around": 5.188, "median_bond_angstrom": 1.91}}, "largest_force_left_ev_angstrom": 0.041, "structure_from_learned_potential": {"lattice_angstrom": [[11.476, 0.0, 0.0], [0.0, 11.476, 0.0], [0.0, 0.0, 11.476]], "sites_fractional": [["Ti", 0.4869, 0.583, 0.4826], ["Ti", 0.9139, 0.1711, 0.1239], ["Lu", 0.6573, 0.882, 0.8393], ["O", 0.5956, 0.7344, 0.2337], ["O", 0.9409, 0.2987, 0.808], ["Ti", 0.2046, 0.6975, 0.892], ["O", 0.6509, 0.6991, 0.8661], ["Ti", 0.0383, 0.3336, 0.3476], ["O", 0.8477, 0.9165, 0.8116], ["O", 0.2632, 0.6243, 0.7716], ["O", 0.5333, 0.8365, 0.0023], ["O", 0.3669, 0.0244, 0.9937], ["O", 0.8857, 0.5511, 0.9244], ["Ti", 0.5146, 0.656, 0.9409], ["O", 0.7056, 0.3632, 0.9369], ["O", 0.558, 0.171, 0.5703], ["O", 0.8309, 0.1196, 0.9631], ["O", 0.8627, 0.6874, 0.6881], ["O", 0.8521, 0.2952, 0.5891], ["Ti", 0.3772, 0.9502, 0.358], ["O", 0.9572, 0.824, 0.0125], ["Ti", 0.163, 0.5243, 0.1715], ["O", 0.6883, 0.2251, 0.7305], ["O", 0.8036, 0.0505, 0.6003], ["O", 0.3464, 0.5921, 0.5434], ["Ti", 0.7166, 0.7669, 0.384], ["Ti", 0.4244, 0.1875, 0.4616], ["Ti", 0.8937, 0.8504, 0.1685], ["O", 0.9948, 0.5097, 0.1334], ["Lu", 0.1683, 0.1081, 0.5524], ["Ti", 0.7799, 0.3388, 0.8002], ["O", 0.4236, 0.8752, 0.4805], ["O", 0.1986, 0.8505, 0.8533], ["O", 0.7397, 0.9227, 0.0193], ["O", 0.9367, 0.4536, 0.3517], ["O", 0.9695, 0.2196, 0.2634], ["Ti", 0.6063, 0.5639, 0.2216], ["O", 0.1729, 0.6413, 0.2731], ["O", 0.8703, 0.6847, 0.1481], ["Ti", 0.9342, 0.5785, 0.7661], ["Ti", 0.3624, 0.8725, 0.0522], ["O", 0.0424, 0.0522, 0.8802], ["O", 0.7419, 0.6068, 0.3234], ["O", 0.0212, 0.2453, 0.0305], ["Ti", 0.8631, 0.5343, 0.2336], ["Ti", 0.6552, 0.0343, 0.3365], ["O", 0.5001, 0.0758, 0.3576], ["Ti", 0.8994, 0.9657, 0.9464], ["O", 0.3569, 0.7231, 0.9715], ["O", 0.5645, 0.585, 0.0688], ["Ti", 0.158, 0.7977, 0.2483], ["O", 0.4356, 0.8932, 0.1985], ["O", 0.0066, 0.8375, 0.2712], ["O", 0.9322, 0.0147, 0.1284], ["O", 0.4846, 0.7298, 0.6812], ["Ti", 0.3834, 0.5486, 0.7004], ["Ti", 0.6545, 0.3346, 0.0828], ["O", 0.1424, 0.6251, 0.0328], ["O", 0.0566, 0.9582, 0.6314], ["O", 0.4834, 0.5481, 0.8314], ["O", 0.5399, 0.5036, 0.6058], ["O", 0.7554, 0.8817, 0.2522], ["O", 0.0184, 0.4782, 0.6649], ["Ti", 0.9735, 0.6403, 0.0124], ["O", 0.4324, 0.2001, 0.8148], ["Ti", 0.6809, 0.0904, 0.0235], ["Ti", 0.9986, 0.3283, 0.6396], ["O", 0.8441, 0.7842, 0.4587], ["O", 0.3177, 0.4036, 0.7261], ["O", 0.7797, 0.4801, 0.7359], ["O", 0.1206, 0.235, 0.711], ["O", 0.3124, 0.4845, 0.1356], ["Ti", 0.54, 0.8438, 0.5935], ["O", 0.1655, 0.3858, 0.2702], ["Ti", 0.3879, 0.1765, 0.9873], ["Lu", 0.6662, 0.6303, 0.6923], ["O", 0.6029, 0.7007, 0.4929], ["Ti", 0.0691, 0.2134, 0.8866], ["O", 0.7414, 0.4556, 0.1677], ["Ti", 0.6048, 0.864, 0.1432], ["O", 0.2489, 0.0547, 0.7183], ["O", 0.5266, 0.9728, 0.7014], ["O", 0.2185, 0.8545, 0.1124], ["Ti", 0.5517, 0.1267, 0.736], ["O", 0.3436, 0.2394, 0.1254], ["O", 0.2338, 0.877, 0.353], ["Ti", 0.2899, 0.255, 0.7413], ["O", 0.6441, 0.9151, 0.44], ["O", 0.2966, 0.0822, 0.4199], ["O", 0.6195, 0.0632, 0.878], ["O", 0.5302, 0.387, 0.1722], ["O", 0.7511, 0.2162, 0.1348], ["O", 0.4022, 0.3094, 0.371], ["O", 0.6909, 0.8251, 0.6616], ["Lu", 0.8715, 0.8736, 0.6211], ["O", 0.7302, 0.1536, 0.398], ["O", 0.4939, 0.5357, 0.3288], ["Ti", 0.7405, 0.1794, 0.562], ["O", 0.3235, 0.2183, 0.5873], ["O", 0.5512, 0.2084, 0.0269], ["O", 0.0423, 0.6723, 0.8482], ["Ti", 0.3778, 0.3641, 0.2163], ["O", 0.232, 0.2314, 0.9057], ["O", 0.071, 0.2675, 0.494], ["Ti", 0.1368, 0.9667, 0.7695], ["O", 0.6179, 0.0278, 0.1695]]}, "structure_after_r2scan": {"lattice_angstrom": [[11.435, -0.081, -0.146], [-0.081, 11.543, 0.172], [-0.146, 0.172, 11.528]], "sites_fractional": [["Ti", 0.493, 0.5799, 0.4848], ["Ti", 0.9236, 0.1655, 0.1234], ["Lu", 0.6621, 0.8873, 0.8432], ["O", 0.5686, 0.717, 0.2519], ["O", 0.9434, 0.3013, 0.8089], ["Ti", 0.2068, 0.6977, 0.8875], ["O", 0.6476, 0.7068, 0.8741], ["Ti", 0.0366, 0.3348, 0.3456], ["O", 0.8487, 0.9247, 0.8066], ["O", 0.2634, 0.6255, 0.7696], ["O", 0.5381, 0.8373, 0.0261], ["O", 0.3685, 0.0235, 0.9929], ["O", 0.894, 0.5429, 0.9189], ["Ti", 0.5135, 0.6546, 0.9458], ["O", 0.7123, 0.3574, 0.9379], ["O", 0.5496, 0.1675, 0.5703], ["O", 0.8386, 0.1251, 0.9625], ["O", 0.8567, 0.6904, 0.6907], ["O", 0.8497, 0.2945, 0.5934], ["Ti", 0.3677, 0.9553, 0.3622], ["O", 0.9639, 0.8246, 0.0022], ["Ti", 0.1708, 0.5242, 0.1722], ["O", 0.6851, 0.2255, 0.7288], ["O", 0.7885, 0.0488, 0.5922], ["O", 0.351, 0.5915, 0.5412], ["Ti", 0.7146, 0.763, 0.3825], ["Ti", 0.4137, 0.1899, 0.4655], ["Ti", 0.8911, 0.8388, 0.152], ["O", 0.0014, 0.5131, 0.1344], ["Lu", 0.1594, 0.1154, 0.5561], ["Ti", 0.7813, 0.3364, 0.8006], ["O", 0.4257, 0.8822, 0.4838], ["O", 0.2043, 0.8522, 0.8522], ["O", 0.7555, 0.9296, 0.0115], ["O", 0.9369, 0.4532, 0.349], ["O", 0.9724, 0.2169, 0.2645], ["Ti", 0.6069, 0.5565, 0.2281], ["O", 0.1899, 0.6398, 0.2709], ["O", 0.8679, 0.6751, 0.1247], ["Ti", 0.9351, 0.5785, 0.7623], ["Ti", 0.363, 0.8729, 0.0521], ["O", 0.0487, 0.0562, 0.8796], ["O", 0.7487, 0.6106, 0.3161], ["O", 0.0331, 0.2412, 0.0326], ["Ti", 0.8655, 0.5356, 0.2271], ["Ti", 0.6352, 0.062, 0.327], ["O", 0.4811, 0.0897, 0.3482], ["Ti", 0.9048, 0.969, 0.9426], ["O", 0.3616, 0.7283, 0.9687], ["O", 0.5635, 0.5807, 0.0743], ["Ti", 0.1595, 0.7929, 0.2456], ["O", 0.4274, 0.8991, 0.2078], ["O", 0.0043, 0.8129, 0.2585], ["O", 0.9386, 0.0099, 0.1301], ["O", 0.4764, 0.7256, 0.6893], ["Ti", 0.3847, 0.5549, 0.7011], ["Ti", 0.6604, 0.3298, 0.0836], ["O", 0.1491, 0.6226, 0.0282], ["O", 0.0511, 0.9655, 0.6355], ["O", 0.4867, 0.5485, 0.837], ["O", 0.5425, 0.5078, 0.6162], ["O", 0.753, 0.8373, 0.2284], ["O", 0.0153, 0.4836, 0.6613], ["Ti", 0.9792, 0.6369, 0.006], ["O", 0.4351, 0.2014, 0.8147], ["Ti", 0.6907, 0.0883, 0.0227], ["Ti", 0.9972, 0.3334, 0.6392], ["O", 0.8383, 0.797, 0.4612], ["O", 0.3204, 0.4076, 0.7282], ["O", 0.7786, 0.4792, 0.7366], ["O", 0.1204, 0.2413, 0.7121], ["O", 0.3189, 0.4823, 0.1359], ["Ti", 0.5307, 0.8413, 0.6058], ["O", 0.1644, 0.3874, 0.2704], ["Ti", 0.3925, 0.1764, 0.9875], ["Lu", 0.6645, 0.6314, 0.7052], ["O", 0.6007, 0.7063, 0.4983], ["Ti", 0.0734, 0.2162, 0.8874], ["O", 0.7435, 0.4533, 0.1681], ["Ti", 0.5881, 0.8557, 0.1742], ["O", 0.248, 0.0599, 0.7203], ["O", 0.5219, 0.9698, 0.7088], ["O", 0.2191, 0.8497, 0.109], ["Ti", 0.5489, 0.1255, 0.738], ["O", 0.3464, 0.2363, 0.1223], ["O", 0.2265, 0.8793, 0.3521], ["Ti", 0.291, 0.2598, 0.7417], ["O", 0.6386, 0.918, 0.3869], ["O", 0.2878, 0.0806, 0.4313], ["O", 0.6199, 0.0651, 0.8799], ["O", 0.5362, 0.3774, 0.1747], ["O", 0.7591, 0.2125, 0.1347], ["O", 0.3927, 0.3095, 0.3704], ["O", 0.6846, 0.8282, 0.6647], ["Lu", 0.8676, 0.8789, 0.6234], ["O", 0.7152, 0.1755, 0.3996], ["O", 0.5093, 0.5118, 0.3434], ["Ti", 0.732, 0.1831, 0.5607], ["O", 0.317, 0.2269, 0.5872], ["O", 0.5552, 0.2048, 0.0295], ["O", 0.0447, 0.6737, 0.8421], ["Ti", 0.3828, 0.3584, 0.2133], ["O", 0.2377, 0.2323, 0.9046], ["O", 0.0662, 0.2744, 0.496], ["Ti", 0.1374, 0.9701, 0.7723], ["O", 0.6326, 0.0244, 0.1701]]}, "run_times": ["r²SCAN and HSE06 on the channel in our DFT code, 2 runs (3 to 12 atoms): 10 to 58 s each on 16 vCPUs (AMD EPYC).", "melt and quench of the film with PET-MAD, 16 runs (133 atoms): 1,618 to 2,297 s each on 4 vCPUs (AMD EPYC).", "relaxation of the sheet on the film with PET-MAD and D3, 16 runs (169 atoms): 446 to 857 s each on 4 vCPUs (AMD EPYC).", "r²SCAN+rVV10 relaxation of the stack in our DFT code, 15 runs (169 atoms): 89 to 250 s each on 16 vCPUs (AMD EPYC).", "melt, quench and vibrations of the glass with PET-MAD, on its energy's gradient, 6 runs (106 atoms): 4,330 to 4,583 s each on 4 vCPUs (AMD EPYC).", "r²SCAN relaxation of the glass in our DFT code, 6 runs (106 atoms): 146 to 385 s each on 16 vCPUs (AMD EPYC).", "levels of the glass in our DFT code, once with HSE06 and twice with dielectric-dependent PBE0, 6 runs (106 atoms): 308 to 841 s each on 16 vCPUs (AMD EPYC).", "r²SCAN+rVV10 relaxation of the stack in our DFT code, with no result as it stopped with an error, 2 runs: 233 to 266 s each on 16 vCPUs (AMD EPYC, Intel Xeon)."]}